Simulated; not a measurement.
{"material": "V₃Ir on Si(111)", "family": "metallic compounds on silicon and germanium", "design": {"semiconductor": "Si", "face": "(111)", "contact": "V3Ir"}, "name": "V₃Ir on Si(111)", "semiconductor": "Si", "semiconductor_face": "(111)", "contact": "V3Ir", "contact_structure": "relaxed from COD 1523683", "contact_space_group": "Pm-3n", "spin": "none, so any magnetic order is left out", "terminating_element": null, "segregated_element": null, "method": "Periodic cells of alternating semiconductor and contact, each with two interfaces and its own orientation of the contact, which takes the strain. The learned potential PET-MAD chose each cell's endings and arrangement. Our DFT code then relaxed all but the semiconductor's middle in r²SCAN (PAW, 480 eV). A barrier joins r²SCAN's Fermi level to the bulk's HSE06 band edges through the electrostatic potential in that middle, with spin–orbit coupling in the valence edge. It and the interface energy are means of the cell's two interfaces. The interface energy is against the bulk semiconductor and the strained contact, whose strain energy is the learned potential's, at the chemical potentials given, which are in the middle of any range that is left free, and against the pure element for any added atoms. That with no reservoir has each cell at the potentials that favour it least, of those that the two crystals allow. A relaxation has settled once its forces are under 0.12 eV/Å and the next step promises under 0.03 eV, or once they are under 0.35 eV/Å and two steps have gained under 0.03 eV.", "check_against_measurements": {"summary": "This method failed its comparison with measurements on such contacts. Against published barriers of 12 compound contacts on Si and Ge, half of them sputtered nitrides and most with one reading, it was 0.30 eV off (root mean square). The difference between two contacts was 0.36 eV off, which is worse than the 0.26 eV of predicting none, and had the right sign in only 7 of 18 pairs that differ by 0.2 eV or more. Three of the nitrides, including the worst miss, had an amorphous layer at the interface, which the calculation lacks, but it fails without them too. SiGe and interface energies are unchecked. So these values are this method's, and aren't known to be a real contact's.", "properties": {}}, "notes": ["every interface is clean and at 0 K; the search lets the outer 3 to 4 Å of each crystal mix, which for a reactive metal can take up most or all of the contact, as that may be only 11 Å thick", "the search is short and can miss the lowest arrangement, and the barriers have no image lowering or band bending", "the k-mesh is shifted to leave out the zone's centre, so states at a band's very edge aren't sampled; a negative barrier means that the Fermi level lies in the band, and its size is rough", "VASP supplied the band edges' small steps from the k-mesh to the true extrema, and the spin–orbit shift"], "caution": "Some of these results are doubtful; see the notes after them.", "electron_barrier_eV": 0.53, "hole_barrier_eV": 0.58, "hse06_band_gap_eV": 1.12, "interface_energy_J_per_m2": 0.37, "interface_energy_with_no_reservoir_J_per_m2": 1.31, "values_are": "means over the cells", "cells_without_a_result": 0, "barrier_standard_error_eV": 0.25, "barrier_standard_error_is": "from the difference between a cell's two interfaces", "chemical_potentials_against_the_elements_eV": {"Si": 0.0, "V": -0.38, "Ir": -1.13}, "cells": [{"contact_face": "(111)", "contact_strains_percent": [-0.9, -0.9], "area_angstrom2": 38.4, "formula": "Ir13Si49V27", "electron_barrier_eV": 0.53, "hole_barrier_eV": 0.58, "interface_energy_J_per_m2": 0.37, "rough_electron_barriers_at_the_semiconductors_upper_and_lower_faces_from_the_field_in_its_middle_eV": [0.28, 0.79], "k_mesh": [6, 6, 1], "largest_force_eV_per_angstrom": 0.05, "relaxation_settled": true, "thickest_mixed_layer_angstrom": 1.9, "contact_atoms": 40, "contact_atoms_over_3.6_angstrom_from_the_semiconductors": 21, "structure_from_the_learned_potential": {"lattice_angstrom": [[0.0, 6.662, 0.0], [-5.77, -3.331, 0.0], [-2.076, -2.705, 37.748]], "species": ["Ir", "V", "V", "V", "Ir", "V", "V", "V", "Ir", "Si", "Si", "Si", "Si", "Ir", "Ir", "Si", "Si", "Si", "Si", "Si", "Si", "Si", "Si", "Si", "Si", "Si", "Si", "Si", "Si", "Si", "Si", "Si", "Si", "Si", "Si", "Si", "Si", "Si", "Si", "Si", "Si", "Si", "Si", "Si", "Si", "Si", "Si", "Si", "Si", "Si", "Si", "Si", "Si", "Ir", "Si", "Si", "Si", "Si", "Ir", "Si", "Si", "Si", "V", "V", "V", "Ir", "V", "V", "V", "Ir", "V", "V", "V", "Ir", "V", "V", "V", "Ir", "V", "V", "V", "Ir", "V", "V", "V", "Ir", "V", "V", "V"], "cartesian_positions_angstrom": [[-3.66, 1.982, -15.543], [-5.58, 0.304, -14.837], [-1.231, 1.157, -14.83], [-4.156, -2.167, -14.83], [-1.731, 5.322, -14.149], [-2.226, 2.736, -13.488], [-3.693, 0.347, -13.486], [-5.029, 2.824, -13.418], [-5.609, -1.329, -12.554], [-3.347, 4.528, -12.369], [-0.305, 4.338, -12.355], [-1.548, 0.365, -12.314], [-3.596, 1.947, -11.396], [-3.469, -0.367, -10.761], [-1.763, 3.424, -10.714], [-1.243, 5.676, -10.216], [-5.644, -1.273, -10.14], [-0.07, 0.133, -8.397], [-3.823, 0.009, -8.368], [-1.934, 3.363, -8.322], [-5.756, 1.132, -7.481], [-3.837, 4.472, -7.462], [-1.966, 1.162, -7.439], [-1.923, 1.11, -5.104], [-3.846, -2.221, -5.104], [0.0, 4.442, -5.104], [0.0, 2.221, -4.318], [-1.923, -1.11, -4.318], [-3.846, 2.221, -4.318], [0.0, 2.221, -1.963], [-1.923, -1.11, -1.963], [-3.846, 2.221, -1.963], [-3.846, 0.0, -1.178], [0.0, 6.662, -1.178], [-1.923, 3.331, -1.178], [-3.846, 0.0, 1.178], [0.0, 6.662, 1.178], [-1.923, 3.331, 1.178], [-1.923, 1.11, 1.963], [-3.846, -2.221, 1.963], [0.0, 4.442, 1.963], [-1.923, 1.11, 4.318], [-3.846, -2.221, 4.318], [0.0, 4.442, 4.318], [0.0, 2.221, 5.104], [-1.923, -1.11, 5.104], [-3.846, 2.221, 5.104], [-1.954, 5.513, 7.442], [-3.834, 2.195, 7.482], [-5.782, -1.155, 7.475], [-0.032, 6.598, 8.186], [-3.867, -0.023, 8.278], [-1.903, 3.332, 8.302], [-5.718, -0.704, 10.324], [-0.102, 0.153, 10.519], [-3.516, 0.378, 10.569], [-2.028, 3.921, 10.602], [-3.832, 2.584, 11.291], [-1.882, -0.727, 12.001], [-1.297, 1.629, 12.152], [-4.221, -1.394, 12.173], [-0.128, 4.256, 12.178], [-2.471, 3.452, 13.234], [-5.233, 3.331, 13.249], [-3.736, 0.992, 13.276], [-5.74, -0.733, 13.954], [-3.295, -1.53, 14.611], [-0.492, 5.114, 14.613], [-1.876, 0.891, 14.614], [-3.81, 2.605, 15.347], [-1.418, 3.43, 15.995], [-4.292, 0.116, 15.997], [-5.722, -2.399, 15.996], [-1.888, -0.727, 16.713], [-2.366, 1.763, 17.392], [-5.262, 1.775, 17.392], [-3.801, 4.276, 17.395], [-5.734, -0.726, 18.075], [-3.337, 0.112, 18.77], [-0.439, 0.111, 18.771], [-1.888, 4.263, 18.772], [-3.81, 2.606, 19.462], [-4.285, -1.554, 20.15], [-1.407, 1.766, 20.148], [-5.741, 0.943, 20.151], [-1.889, -0.724, 20.825], [-5.252, 3.445, 21.536], [-2.363, 3.437, 21.55], [-3.816, 0.942, 21.546]]}, "structure_relaxed_in_r2scan": {"lattice_angstrom": [[0.0, 6.662, 0.0], [-5.77, -3.331, 0.0], [-2.067, -2.716, 37.783]], "species": ["Ir", "V", "V", "V", "Ir", "V", "V", "V", "Ir", "Si", "Si", "Si", "Si", "Ir", "Ir", "Si", "Si", "Si", "Si", "Si", "Si", "Si", "Si", "Si", "Si", "Si", "Si", "Si", "Si", "Si", "Si", "Si", "Si", "Si", "Si", "Si", "Si", "Si", "Si", "Si", "Si", "Si", "Si", "Si", "Si", "Si", "Si", "Si", "Si", "Si", "Si", "Si", "Si", "Ir", "Si", "Si", "Si", "Si", "Ir", "Si", "Si", "Si", "V", "V", "V", "Ir", "V", "V", "V", "Ir", "V", "V", "V", "Ir", "V", "V", "V", "Ir", "V", "V", "V", "Ir", "V", "V", "V", "Ir", "V", "V", "V"], "cartesian_positions_angstrom": [[-3.678, 1.989, -15.53], [-5.594, 0.305, -14.864], [-1.23, 1.154, -14.844], [-4.185, -2.16, -14.826], [-1.766, 5.315, -14.172], [-2.22, 2.748, -13.511], [-3.741, 0.381, -13.475], [-5.05, 2.806, -13.36], [-5.618, -1.317, -12.55], [-3.36, 4.503, -12.353], [-0.365, 4.337, -12.365], [-1.578, 0.372, -12.347], [-3.568, 1.94, -11.43], [-3.435, -0.378, -10.754], [-1.741, 3.365, -10.678], [-1.222, 5.643, -10.256], [-5.616, -1.297, -10.149], [-0.08, 0.124, -8.4], [-3.828, 0.018, -8.375], [-1.956, 3.369, -8.296], [-5.774, 1.129, -7.478], [-3.852, 4.488, -7.453], [-1.968, 1.158, -7.444], [-1.923, 1.11, -5.104], [-3.846, -2.221, -5.104], [0.0, 4.442, -5.104], [0.0, 2.221, -4.318], [-1.923, -1.11, -4.318], [-3.846, 2.221, -4.318], [0.0, 2.221, -1.963], [-1.923, -1.11, -1.963], [-3.846, 2.221, -1.963], [-3.846, 0.0, -1.178], [0.0, 6.662, -1.178], [-1.923, 3.331, -1.178], [-3.846, 0.0, 1.178], [0.0, 6.662, 1.178], [-1.923, 3.331, 1.178], [-1.923, 1.11, 1.963], [-3.846, -2.221, 1.963], [0.0, 4.442, 1.963], [-1.923, 1.11, 4.318], [-3.846, -2.221, 4.318], [0.0, 4.442, 4.318], [0.0, 2.221, 5.104], [-1.923, -1.11, 5.104], [-3.846, 2.221, 5.104], [-1.98, 5.459, 7.443], [-3.849, 2.149, 7.477], [-5.796, -1.208, 7.468], [-0.051, 6.541, 8.163], [-3.891, -0.072, 8.271], [-1.902, 3.273, 8.293], [-5.71, -0.695, 10.274], [-0.115, 0.184, 10.48], [-3.54, 0.391, 10.572], [-1.991, 3.936, 10.591], [-3.831, 2.618, 11.224], [-1.885, -0.716, 11.982], [-1.254, 1.654, 12.172], [-4.234, -1.362, 12.191], [-0.107, 4.264, 12.182], [-2.491, 3.447, 13.173], [-5.212, 3.345, 13.217], [-3.709, 1.04, 13.241], [-5.727, -0.708, 13.995], [-3.264, -1.518, 14.62], [-0.498, 5.119, 14.638], [-1.85, 0.886, 14.62], [-3.799, 2.611, 15.334], [-1.416, 3.43, 15.995], [-4.265, 0.142, 16.014], [-5.688, -2.391, 16.012], [-1.866, -0.722, 16.735], [-2.361, 1.768, 17.388], [-5.249, 1.771, 17.397], [-3.793, 4.279, 17.398], [-5.728, -0.718, 18.101], [-3.324, 0.108, 18.786], [-0.442, 0.109, 18.794], [-1.887, 4.272, 18.782], [-3.806, 2.606, 19.469], [-4.286, -1.554, 20.184], [-1.406, 1.764, 20.171], [-5.734, 0.946, 20.187], [-1.888, -0.728, 20.852], [-5.254, 3.447, 21.555], [-2.356, 3.429, 21.592], [-3.828, 0.931, 21.557]]}}], "notes_on_the_results": {"notes": ["in its cell the two crystals have mixed, so the interface isn't abrupt: the barrier there is that of the mixed layer found, and not of the contact's own crystal and face, and the interface energy includes the heat of that reaction, as far as this thin cell and short search let it go", "the search could add or remove atoms at the chemical potentials given, as if from a reservoir, and the interface energy includes what that gained; had the two crystals been their only source, with pure elements left over, the same cells would give 1.31 J/m², or less if those elements reacted in turn"]}, "run_times": ["structure search with the learned potential PET-MAD, 2 runs (89 to 151 atoms): 486 to 881 s each on 16 vCPUs (AMD EPYC, Intel Xeon).", "r²SCAN relaxation in our DFT code (89 atoms): 58 s on 16 vCPUs (AMD EPYC).", "r²SCAN single point in our DFT code (89 atoms): 660 s on 16 vCPUs (Intel Xeon)."]}